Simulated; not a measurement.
{"formula": "Mg3Cd", "space_group": "P6_3/mmc", "property": "sound speeds, the Debye temperature, and rough estimates of the thermal conductivity", "method": {"name": "Christoffel's equation for sound, starting from the crystal as relaxed in r²SCAN", "program": "VASP 6.6.1", "run_in": "r²SCAN", "by_quantity": ["Debye temperature, longitudinal speed of sound, transverse speed of sound: r²SCAN, from the elastic constants"], "in_general": "The elastic constants, from strained cells in the ground state's own method, give the speeds and the Debye temperature. Cahill's model gives the conductivity of a glass, and Slack's formula a rough one for the crystal, with no scattering calculated and the anharmonicity guessed from Poisson's ratio. In our test on 51 measured crystals, with r²SCAN's elastic constants, Slack's was typically off by a factor of 2.6, either way. The ground state's own program gives the stresses. Our own scripts fit the elastic constants to them, and apply the published formulas."}, "values": {"longitudinal_sound_speed_of_a_polycrystal_in_km/s": 4.71, "shear_sound_speed_of_a_polycrystal_in_km/s": 2.66, "Debye_mean_of_the_sound_speeds_in_km/s": 2.96, "highest_sound_speed_in_any_direction_in_km/s": 4.75, "lowest_sound_speed_in_any_direction_in_km/s": 2.5, "acoustic_impedance_of_a_polycrystal_in_MRayl": 17.0, "Debye_temperature_from_the_elastic_constants_in_K": 318, "least_lattice_thermal_conductivity_at_300_K_by_Cahill's_model_in_W/(m_K)": 0.68, "lattice_thermal_conductivity_at_300_K_by_Slack's_formula_in_W/(m_K)": null}, "structure": {"cell": {"a": 6.246, "c": 5.037}, "sites": [["Mg", "6h", 0.8319, 0.6638, 0.25], ["Cd", "2c", "1/3", "2/3", 0.25]], "relaxed_in": "r²SCAN", "starting_structure": "a calculated one from the Materials Project"}, "notes_on_the_results": {"notes": ["Sound, from the elastic constants by VASP's r²SCAN: in a polycrystal 4.71 km/s lengthwise and 2.66 in shear, from a bulk modulus of 46.1 GPa, a shear modulus of 25.6 GPa and a density of 3.62 g/cm³. Its acoustic impedance is 17.0 MRayl.", "The three waves' speeds in km/s are 4.67, 2.77 and 2.50 along a; 4.74, 2.77 and 2.77 along c. Over all directions they range from 2.50 to 4.75.", "Debye temperature: 318 K, from a mean speed of 2.96 km/s, which is over the single crystal's directions and weights the slowest waves most.", "Cahill's model gives 0.68 W/(m K) at 300 K for the conductivity that its lattice would have as a glass, which is roughly the least that it could have.", "In r²SCAN it is a metal, whose electrons carry and scatter heat, so Slack's estimate is left out."]}, "run_times": {"this_calculation": ["The learned potential PET-OMat, finite-difference Hessian to precondition DFT's relaxation, 4 runs (8 atoms): 7 to 9 s each on 4 vCPUs (AMD EPYC), summing to 31 s.", "VASP, r²SCAN relaxation in a fixed cell for the elastic constants, 2 runs (8 atoms, 1,694 k-points, 2 steps): 2.5 to 4.4 min each on 16 vCPUs (AMD EPYC).", "VASP, r²SCAN relaxation in a fixed cell for the elastic constants, 2 runs (8 atoms, 1,694 k-points, 3 steps): 6.0 to 6.2 min each on 32 vCPUs (AMD EPYC).", "Together these used 8.4 vCPU-hours."]}}